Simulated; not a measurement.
{"formula": "PbS", "space_group": "Fm-3m", "property": "the band gap in LAK, TASK, mTASK or HLE17, semilocal stand-ins for a hybrid", "method": {"name": "a meta-GGA made for gaps, starting from the crystal as relaxed in r²SCAN+rVV10", "program": "VASP 6.6.1", "settings": {"functional": "LAK"}, "run_in": "LAK", "in_general": "Each meta-GGA is self-consistent on the ground state's structure and magnetic order, without spin–orbit coupling. In our tests against measured gaps, mean errors for s–p semiconductors and wide-gap insulators were: TASK +0.1 and −0.5 eV, mTASK +0.4 and +0.5, LAK −0.2 and −2.4, HLE17 −0.3 and −1.7, and r²SCAN −0.6 and −2.5. All were low for oxides with empty d shells, and TASK averaged −0.7 in oxides and fluorides. VASP gives the levels, and our own scripts find the band edges. Any check in GPAW calls Libxc through a wrapper of our own for LAK and HLE17, and makes some of its PAW files afresh."}, "structure": {"cell": {"a": 5.941}, "sites": [["Pb", "4a", 0, 0, 0], ["S", "4b", 0.5, 0.5, 0.5]], "relaxed_in": "r²SCAN+rVV10", "starting_structure": "a measured one from the Crystallography Open Database"}, "values": {"band_gap_in_LAK_in_eV": 1.03, "excess_of_the_least_direct_gap_over_the_band_gap_in_LAK_in_eV": 0}, "notes_on_the_results": {"notes": ["Band gap in LAK, by VASP, on the structure that r²SCAN+rVV10 gave: 1.03 eV, direct, at L.", "Band gap in r²SCAN+rVV10 itself, by our DFT code in the ground state: 0.59 eV, direct, at L."]}, "run_times": {"this_calculation": ["VASP, LAK ground state and band-edge search (2 atoms, 7×7×7 k-mesh): 42 s on 16 vCPUs (AMD EPYC)."]}}